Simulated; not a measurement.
{"step": "CH3C* → CH3* + C*", "face": "Ni₂Al₃(10-11)", "about": "Part of a network of reactions for the thermal atomic layer deposition of Ni2Al3 on itself. The slab was cut from the crystal at rev-vdW-DF2's lattice (a = 4.023, c = 4.895 Å), and is 8.5 Å thick, with its lowest 56% of atoms held and Al outermost. In rev-vdW-DF2 it had the lowest surface energy of 27 endings of 9 low-index faces that aren't polar, each in its smallest cell, at chemical potentials midway between those of the film's equilibria with its two neighbouring solids. In rev-vdW-DF2's tests of this slab with Cl, CO and an adatom, a finer k-mesh than the energies' moved an energy of adsorption by up to 0.01 eV (0.9%), a wider cell (where the site was the same) by 0.01 eV (0.9%), and more held layers by 0.04 eV (2.9%), where the percentages are of those energies' mean size.", "method": "Plane-wave PAW DFT in our DFT code. rev-vdW-DF2 made the structures and vibrations, from starts that learned potentials proposed, and r²SCAN+rVV10, optB88-vdW and RPBE are single points on those structures. optB88-vdW is close kin to rev-vdW-DF2, so their agreement shows little, and RPBE has no dispersion, so it binds large fragments too weakly. A star marks what is adsorbed. Each fragment is alone in its cell on a clean face, where a film that grows is crowded and rough. Energies are electronic, with no zero-point energy unless they say so. The slab is Al60Ni30, with its lowest 50 atoms held, in a cell of 1.21 nm² by 25 Å, with a dipole correction. Its k-mesh is 2×2 shifted for structures and 3×3 for energies, which are extrapolated from a Gaussian smearing of 0.2 eV. Each energy had a search for lower electronic states. rev-vdW-DF2's also tested for a magnet, and the other methods have spin only where it found one. Wavenumbers are with the slab held still, so by the reduced mass the stretch of a bond to one of its atoms is too low, by up to about half where that atom is much the lighter. Reactants and products are each at their lowest found, and apart, from runs that aren't among those timed here. Atoms count as bonded within 1.22 times the sum of their covalent radii plus 0.1 Å, and hollows of different stacking aren't told apart.", "search": "The learned potential PET-MAD began 18 scans and 40 guesses with the bonds half made, and refined the lowest, which it also tried at 24 other places. Another learned potential climbed from 32 copies of the lowest tops. DFT tried 2 of the lowest paths, and a lower one may exist. Moves between sites and conformers are taken to be faster than the step. One calculator jumped between all these structures, which is the likely cause of any warning on its trajectory's energy.", "known_errors": ["Against 15 barriers of small molecules on Ru, Rh, Ir and NiAl, derived from measurements (three are those of functionals that match molecular beams, one of them RPBE), the mean absolute error was 0.41 eV (46% of the mean size) in rev-vdW-DF2, 0.50 (55%) in r²SCAN+rVV10, 0.35 (39%) in optB88-vdW and 0.16 (18%) in RPBE. On average rev-vdW-DF2 put the 7 from the gas 0.56 eV (77%) too low, the 5 splittings on the surface 0.29 eV (31%) too low and the 3 recombinations 0.28 eV (22%) too high. In rev-vdW-DF2, 29 differences between them of over 0.2 eV (0.87 on average) were 58% off, and 86% had the right sign. So rev-vdW-DF2 missed our pass mark (0.2 eV and 25%, with differences under 50% off and 85% right in sign). RPBE met it. Trends between faces are barely tested. No measured case had a halogen, a precursor or a large ligand, or was on Mo or a silicide.", "A random 162 steps were searched again on PET-MAD alone, about three times as hard and from another seed. In rev-vdW-DF2 its top was over 0.1 eV lower (about 14% of a typical barrier) in 24, and that much higher in 11. Only 10 of the lower ones were converged saddles that lead to the products, and those were at most 0.5 eV lower.", "As a test of the program alone, VASP made r²SCAN+rVV10 single points on the same structures for 1099 steps of smaller fragments without spin. Its barriers differed from our DFT code's by a mean 0.004 eV (0.6% of their mean size), and by at most 0.03."], "outcome": "The top is a saddle that was converged on DFT's forces, with a negative curvature along its mode. DFT relaxations from its two sides gave the structures before and after it. Those could stop at 0.05 eV/Å, so either may be a shelf and no true minimum.", "top_above_the_reactants_eV": {"rev-vdW-DF2": 1.71, "r²SCAN+rVV10": 1.78, "optB88-vdW": 1.67, "RPBE": 1.77, "range": "0.11 eV, 6% of their mean size (0.11 eV without RPBE)"}, "reaction_energy_eV": {"rev-vdW-DF2": -0.04, "r²SCAN+rVV10": -0.14, "optB88-vdW": -0.12, "RPBE": -0.04, "range": "0.10 eV, of values near zero (0.10 eV without RPBE)", "signs": "agree"}, "rates": {"about": "By transition-state theory, at kT/h over the highest in free energy of the top and the two sides, with no tunnelling, diffusion or count of equivalent paths. Where two fragments meet, a constant is per site, and is to be multiplied by both coverages. The adsorbate's atoms vibrate harmonically on a rigid slab, with imaginary modes and those under 50 cm⁻¹ raised to that, which understates the entropy of what is loosely bound.", "°C": [200, 300, 400], "forward": {"rev-vdW-DF2_zero_point_change_to_the_top_eV": -0.1, "rev-vdW-DF2_prefactor_over_the_top_at_300_°C_per_s": "4.4e+12", "log10_rate_constant_per_s": {"rev-vdW-DF2": [-4.6, -1.5, 0.7], "r²SCAN+rVV10": [-5.3, -2.1, 0.1], "optB88-vdW": [-4.2, -1.2, 0.9], "RPBE": [-5.3, -2.1, 0.2], "range": [1.1, 0.9, 0.8], "range_without_RPBE": [1.1, 0.9, 0.8]}}, "backward": {"rev-vdW-DF2_zero_point_change_to_the_top_eV": -0.03, "rev-vdW-DF2_prefactor_over_the_top_at_300_°C_per_s": "3.6e+12", "log10_rate_constant_per_s": {"rev-vdW-DF2": [-5.7, -2.5, -0.2], "r²SCAN+rVV10": [-7.6, -4.0, -1.5], "optB88-vdW": [-6.3, -2.9, -0.6], "RPBE": [-6.4, -3.1, -0.7], "range": [1.9, 1.5, 1.3], "range_without_RPBE": [1.9, 1.5, 1.3]}}}, "in_rev-vdW-DF2": {"apart": {"CH3C*": "C to 4 Al", "CH3*": "C to 1 Al", "C*": "C to 4 Al"}, "along_the_path": {"before": {"eV_against_the_top_on_the_structures_mesh": -1.74, "parting_C1–C2_Å": 1.56, "bonded": "C to 4 Al"}, "top": {"eV_against_the_top_on_the_structures_mesh": 0.0, "parting_C1–C2_Å": 2.23, "bonded": "C to 4 Al; C to 1 Al"}, "after": {"eV_against_the_top_on_the_structures_mesh": -1.32, "parting_C1–C2_Å": 3.27, "bonded": "C to 4 Al; C to 1 Al"}}, "at_the_top": {"bonds_to_the_slab_Å": {"C1–Al(s)": [1.99, 2.01, 2.02, 2.02], "C2–Al(s)": [2.2]}, "own_bonds_Å": {"C2–H3": 1.1, "C2–H4": 1.09, "C2–H5": 1.1}, "bader_charge_e": -2.73, "bader_charges_e": {"C1": -2.36, "C2": -0.43, "H3": 0.01, "H4": 0.05, "H5": 0.01}, "work_function_eV": {"clean": 3.87, "with_it": 3.82}, "largest_move_of_a_slab_atom_Å": 0.25, "wavenumbers_cm-1": "483i 92 140 257 312 530 545 605 648 1055 1338 1398 2906 3015 3071", "structure_Å": "C1 0.00 0.00 0.68; C2 0.79 1.31 2.30; H3 1.87 1.28 2.52; H4 0.28 0.55 2.89; H5 0.34 2.30 2.51; Al(s) 1.62 -0.96 -0.06; Al(s) -1.61 0.97 -0.06; Al(s) 0.98 1.65 0.14; Al(s) -0.98 -1.64 0.07"}}, "run_times": ["a search for a fragment's poses with the learned potential PET-MAD (95 atoms): 197 s on 16 vCPUs (AMD EPYC).", "a search for a step's saddles with the learned potential PET-MAD (95 atoms): 2,025 s on 16 vCPUs (Intel Xeon).", "rev-vdW-DF2 search for a saddle and its ends in our DFT code, with the learned potential PET-MAD choosing the steps (95 atoms): 1,569 s on 16 vCPUs (Intel Xeon).", "rev-vdW-DF2 relaxation of a slab in our DFT code (90 atoms): 31 s on 16 vCPUs (AMD EPYC).", "rev-vdW-DF2 single point on a slab in our DFT code, with a search for lower electronic states, 3 runs (90 to 95 atoms): 43 to 650 s each on 16 vCPUs (AMD EPYC, Intel Xeon).", "r²SCAN+rVV10 single point on a slab in our DFT code, with a search for lower electronic states, 2 runs (90 to 95 atoms): 135 to 344 s each on 16 vCPUs (AMD EPYC, Intel Xeon).", "optB88-vdW single point on a slab in our DFT code, with a search for lower electronic states, 2 runs (90 to 95 atoms): 32 to 50 s each on 16 vCPUs (AMD EPYC).", "RPBE single point on a slab in our DFT code, with a search for lower electronic states, 2 runs (90 to 95 atoms): 42 to 112 s each on 16 vCPUs (AMD EPYC, Intel Xeon).", "searches for saddles and their ends with a learned potential, and not DFT (95 atoms): 39 s on one shared H100.", "rev-vdW-DF2 force constants of an adsorbate by finite differences in our DFT code (95 atoms): 553 s on 16 vCPUs (Intel Xeon)."]}